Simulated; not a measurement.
{"formula": "Sc4Ru2RhGa", "space_group": "R-3m", "property": "orbital make-up of the electronic states", "method": {"name": "r²SCAN, with Löwdin's projections of the states", "program": "our DFT code", "known_error": "In our tests on 61 crystals, our DFT code and VASP agreed within 0.05 eV on a centre and 1 point on a share nine times in ten, but another choice of orbitals often changes a share by 10 to 60% of itself, and typically moves a centre by 0.1 eV, or by 0.3 for an early metal's d and 0.7 for a metal's p."}, "notes": ["Our DFT code projects the states on free atoms' orbitals, made orthogonal by Löwdin's method, and our own script averages over energy, so counts and shares are approximate.", "A shell's centre is the mean energy of the middle 80% of its filled states, over all its element's atoms, and its marks are the means around their 10% and 90% points. Its count includes its share of the bonds, so a formally empty shell has one too.", "Energies are from the Fermi level, and states are counted down to −12 eV, or −17 for Sc 3d, Ga 4s and Ga 4p. A shell may have gaps between its marks, so its centre is a mean and needn't be a level. Weight in a distant band can pull a mark far out, and the centre too.", "Densities of states are of both spins, and are converged to about 5%, except beside narrow peaks and in dips. Those at the Fermi level are averaged over about 0.1 eV, so beside a steep edge they take in its tail.", "The rest of the states lies in shells that aren't named, such as most elements' outer s, or in no orbital, as between the atoms. Most metals' empty p shells aren't projected on, so their neighbours' counts and shares take in part of that weight.", "The d shell of Sc is wide enough to take in part of the neighbours' states, so its weight in the filled states and at the Fermi level can be too high."], "structure": {"cell": {"a": 4.555, "c": 22.509}, "sites": [["Sc", "6c", 0, 0, 0.1216], ["Sc", "6c", 0, 0, 0.3729], ["Ru", "6c", 0, 0, 0.2486], ["Rh", "3a", 0, 0, 0], ["Ga", "3b", 0, 0, 0.5]], "relaxed_in": "r²SCAN", "starting_structure": "a calculated one from the Alexandria database"}, "values": {"filled_shells": {"Sc 3d": {"electrons_per_atom": 1.8, "centre_eV": -2.12, "lower_mark_eV": -3.9, "upper_mark_eV": -0.4}, "Ru 4d": {"electrons_per_atom": 7.5, "centre_eV": -2.03, "lower_mark_eV": -3.4, "upper_mark_eV": -1.2}, "Rh 4d": {"electrons_per_atom": 8.4, "centre_eV": -2.8, "lower_mark_eV": -3.7, "upper_mark_eV": -1.5}, "Ga 4s": {"electrons_per_atom": 1.2, "centre_eV": -6.89, "lower_mark_eV": -7.7, "upper_mark_eV": -3.5}, "Ga 4p": {"electrons_per_atom": 2.6, "centre_eV": -2.49, "lower_mark_eV": -4.2, "upper_mark_eV": -0.7}}, "states_at_the_fermi_level_per_eV_per_atom": 0.61, "mean_states_per_eV_per_atom_in_ranges_from_the_fermi_level": {"−1.5 to 0 eV": 0.62, "−0.3 to 0 eV": 0.55, "0 to 0.3 eV": 0.42, "0 to 1.5 eV": 0.53}, "shares_at_the_fermi_level_percent": {"Sc 3d": 41, "Ru 4d": 18, "Ga 4p": 12, "Rh 4d": 6, "Ga 4s": 1, "the rest": 22}, "states_at_the_fermi_level_per_eV_per_atom_of_its_element": {"Sc 3d": 0.5, "Ru 4d": 0.43, "Rh 4d": 0.28, "Ga 4s": 0.072, "Ga 4p": 0.56}}, "ground_state": {"method": "r²SCAN", "program": "our DFT code", "energy_above_hull_meV_per_atom": 27, "magnetic_order": "none"}, "notes_on_the_results": {"notes": ["Within 1.5 eV of the Fermi level the density of states, per eV and atom and averaged over about 0.1 eV, is highest (1.85) at the lower end of that range. Within 1.5 eV of the Fermi level it is lowest (0.27) at +0.35 eV."]}, "run_times": {"this_property": ["Our DFT code, r²SCAN single point with density of states (8 atoms, 9×9×9 k-mesh, 17×17×17 k-mesh for the density of states): 30 s on 16 vCPUs (AMD EPYC)."]}}